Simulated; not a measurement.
{"formula": "Sr2IrB10", "space_group": "Pbam", "property": "optical response and colour of a metal", "method": {"name": "r²SCAN", "program": "dft", "known_error": "In our tests on 21 metals, its reflectance near 633 nm missed the measured one by 4 percentage points in the median, but by 19 to 28 in copper, TiN and AuAl₂, and in an earlier test by 38 in VN."}, "notes": ["The spectrum is that of independent particles, without local fields or spin–orbit coupling. The free electrons' damping isn't calculated, but taken as 0.1 eV. The transitions between bands are smeared by 0.1 eV, and their lifetimes, which would smooth peaks and dips, are left out.", "A reflectance is a flat surface's at normal incidence, and the colour is that of its mirror reflection in daylight. They and ε are means over polarisations. The film is free-standing and has that mean ε, and the sunlight is AM1.5G. The sphere is far smaller than the wavelength, and a value for a range is a mean over photon energy.", "The lowest plasmon is taken as the first energy at which ε₁ rises through zero with an ε₂ under 2, or under 5 if that zero is sharp. The strongest peak of energy loss can lie far higher. Over 8 eV ε₁ often grazes zero, so the plasmon can be many eV wide, and another zero could have counted. Its energy hasn't been tested against measurement."], "values": {"unscreened_plasma_energy_of_free_electrons_eV": 2.73, "least_unscreened_plasma_energy_over_polarisations_eV": 2.19, "polarisation_of_plasmon_and_onset": "along c", "lowest_plasmon_eV": 17.8, "interband_onset_eV": null, "reflectance_percent": {"450 nm": 31, "550 nm": 36, "633 nm": 35, "650 nm": 34}, "permittivity_at_633_nm": {"ε1": 10, "ε2": 9.3}, "interband_ε2": {"0.5 eV": 21, "0.75 eV": 10, "1 eV": 7.0, "1.25 eV": 6.0, "1.5 eV": 4.5, "2 eV": 9.6, "3 eV": 7.1, "5 eV": 5.4}, "colour_CIELAB": {"L*": 66, "a*": -2, "b*": 5, "C*": 6}, "sunlight_absorbed_by_an_opaque_piece_percent": 64, "daylight_through_a_10_nm_film_percent": 40, "width_of_hyperbolic_range_eV": 0.0, "absorption_of_a_small_sphere_in_water_um2_per_um3": {"400 to 700 nm": 13, "700 to 1350 nm": 9.4}, "mean_interband_ε2_from_800_to_2500_nm": 8.5}, "structure": {"cell": {"a": 5.801, "b": 11.572, "c": 4.253}, "sites": [["Sr", "4g", 0.2052, 0.3647, 0], ["Ir", "2b", 0, 0, 0.5], ["B", "4h", 0.0512, 0.1917, 0.5], ["B", "4h", 0.1209, 0.5436, 0.5], ["B", "4h", 0.1446, 0.6966, 0.5], ["B", "8i", 0.2137, 0.1171, 0.2008]], "relaxed_in": "r²SCAN", "starting_structure": "a calculated one from the Alexandria database"}, "ground_state": {"method": "r²SCAN", "program": "dft", "energy_above_hull_meV_per_atom": 91, "magnetic_order": "none"}, "notes_on_the_results": {"notes": ["The free electrons' plasma energy is 2.73 eV (2.2 along a, 2.3 along b and 3.5 along c). The plasmon is given for light polarised along c, where the crystal conducts best. That polarisation's ε₁ first rises through zero at 1.26 eV, but with an ε₂ of 3.8 that is too damped to count as a plasmon. With such a loss a zero counts only if its width is under a fifth of its energy, and this one's width is 0.45 eV. The lowest zero that is sharp, or has little loss, is the plasmon at 17.80 eV.", "Up to 8 eV, the mean ε₂ of the transitions between bands has a local peak of 10 at 2.2 eV. For light polarised along c, the ε₂ of the transitions between bands is already over 1 at 0.3 eV, the lowest energy that is looked at, so no onset is given. A clear window, in which it stays under 1 just above the plasmon, is looked for only where the plasmon lies under 5 eV.", "At 633 nm, by axis, ε is 13 + 13i along a, 11 + 11i along b and 6.4 + 4.3i along c. Depending on the polarisation, it reflects 42% along a, 38% along b and 24% along c, a contrast of 17 points by the unrounded values.", "Between 0.5 and 5 eV, a small sphere of it in water absorbs with its most prominent peak at 1.11 eV, where its cross-section for each volume is 15 μm² per μm³ and ε is −3.1 + 4.0i for the polarisation that absorbs most. By 5 eV that cross-section has risen further, to 37. The sphere's plasmon needs ε₁ near −3.5 and a small ε₂.", "From 0.71 eV to 1.26 eV, ε₁ is negative for one polarisation and positive for another. But to count as hyperbolic it has to be larger in size than ε₂ in both, and no such range is 0.05 eV wide. Within that stretch it comes nearest at 1.13 eV, where ε is 4.2 + 8.9i along a, 5.2 + 7.8i along b and −2.6 + 4.0i along c."]}, "run_times": {"this_property": ["r²SCAN single point with independent-particle optics (26 atoms, 216 k-points, 192 bands, k·p interpolation between the k-points): 55 s on 16 vCPUs (AMD EPYC)."]}}